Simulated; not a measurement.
{"formula": "Sc5Ir4Pd", "space_group": "P4/mmm", "property": "Mössbauer parameters", "of": {"nucleus": "193Ir"}, "method": {"name": "r²SCAN", "program": "dft", "known_error": "These runs use's own PAW data, which differ from the ground state's."}, "notes": ["Spin–orbit coupling is left out, which can move the gradients at and beside Ir. In our tests it moved some heavy elements' by next to nothing, and Bi's in Bi₂Se₃ by over half."], "values": {"sites": {"Ir1": {"isomer_shift_mm_per_s": 1.24, "quadrupole_splitting_mm_per_s": 1.57, "Vzz_1e21_V_per_m2": 10.2, "asymmetry": 0, "Vzz_axis": "along c"}, "Ir2": {"isomer_shift_mm_per_s": 1.34, "quadrupole_splitting_mm_per_s": 1.29, "Vzz_1e21_V_per_m2": 8.38, "asymmetry": 0, "Vzz_axis": "along c"}}, "mean_isomer_shift_mm_per_s": 1.29}, "structure": {"cell": {"a": 3.162, "c": 16.843}, "sites": [["Sc", "1a", 0, 0, 0], ["Sc", "2g", 0, 0, 0.196], ["Sc", "2g", 0, 0, 0.3931], ["Ir", "2h", 0.5, 0.5, 0.0983], ["Ir", "2h", 0.5, 0.5, 0.2966], ["Pd", "1d", 0.5, 0.5, 0.5]], "relaxed_in": "r²SCAN", "starting_structure": "a calculated one from the Alexandria database"}, "ground_state": {"method": "r²SCAN", "program": "dft", "energy_above_hull_meV_per_atom": 4, "magnetic_order": "none"}, "notes_on_the_results": {"notes": ["The parameters are for atoms at rest. Velocities are for the γ ray of 73 keV. The splitting has the sign of eQVzz, for the ground level's tabulated quadrupole moment Q of +751 mb (Stone, IAEA, INDC(NDS)-0833, 2021). A site's number counts its element's sites in the structure's order.", "By Löwdin's projections in the DFT code, Ir1's d orbitals hold 8.12 electrons, and dxy + dx²−y² − (dxz + dyz)/2 − dz² is −0.05, with z along the axis of Vzz; Ir2's d orbitals hold 8.12 electrons, and dxy + dx²−y² − (dxz + dyz)/2 − dz² is −0.08, with z along the axis of Vzz. These counts move charge from anions to cations, so they compare only between sites with like neighbours, and to about 0.03 electron. A positive imbalance makes Vzz more positive, but uneven p orbitals, which aren't counted, often outweigh it.", "The isomer shift is against Ir metal, from the density at the nucleus by a straight line that is fitted to the measured shifts of 7 sites. So few sites make the known error itself unsure, and five of them are complex ions, which we calculated in salts of our own choice."]}, "run_times": {"this_property": ["r²SCAN single point with electric field gradients (10 atoms, 2,352 k-points): 2.3 min on 4 vCPUs (Intel Xeon).", "r²SCAN single point with electric field gradients on a coarser k-mesh as a check (10 atoms, 1,176 k-points): 3.0 min on 4 vCPUs (Intel Xeon).", "r²SCAN single point (10 atoms, 484 k-points): 22 s on 4 vCPUs (AMD EPYC).", "Together these used 23 vCPU-minutes."]}}